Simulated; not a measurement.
{"formula": "InGa3Sn3", "space_group": "R-3", "property": "band gap", "method": {"name": "HSE06, without phonons or spin–orbit coupling", "program": "dft", "known_error": "In our tests HSE06 closed several narrow gaps, of up to 0.3 eV, and an optical one of 0.75 eV. A zero can also be false where the real crystal has a lower symmetry."}, "notes": ["The remaining notes are on the crystal's structure and ground state.", "r²SCAN puts grey tin, the reference for Sn, about 0.1 eV per atom too far below white tin, the metal (against the real difference in Mehl et al., arXiv:2010.07168). So a metal's formation energy can be about 0.1 eV too high for each Sn atom, as our fit to measured intermetallics also finds, with a wide scatter. That changes its energy above the hull only where elemental Sn is a competing phase."], "values": {"band_gap_eV": 0.0, "band_gap_with_spin_orbit_eV": null}, "structure": {"cell": {"a": 6.276, "c": 29.594}, "sites": [["In", "6c", 0, 0, 0.1678], ["Ga", "18f", 0.0057, 0.2483, 0.5544], ["Sn", "18f", 0.0043, 0.4152, 0.3782]], "relaxed_in": "r²SCAN", "starting_structure": "a calculated one from the Alexandria database"}, "ground_state": {"method": "r²SCAN", "program": "dft", "energy_above_hull_meV_per_atom": 136, "band_gap_eV": 0.0, "band_gap_with_spin_orbit_eV": 0.0, "magnetic_order": "none"}, "notes_on_the_results": {"notes": ["HSE06 with spin–orbit coupling wasn't run, since so plain a metal would have no gap with it either."]}, "run_times": {"this_property": ["HSE06 single point with band energies (14 atoms, 49 k-points, bands at 10 k-points): 54 s on 16 vCPUs (Intel Xeon)."]}}